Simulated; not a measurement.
{"material": "amorphous Hf₆₇Y₁₉Zr₁₄ oxynitride with 47% N", "family": "amorphous high-κ oxides", "design": {"base": "Hf", "second": "Zr", "second_percent": 14, "third": "Y", "third_percent": 19, "fourth": null, "fourth_percent": 0, "nitrogen": 47}, "nominal_atomic_percent": {"Hf": 26.35, "N": 28.51, "O": 32.15, "Y": 7.47, "Zr": 5.51}, "method": "One cell of this glass, which learned potentials quenched from the melt and DFT then relaxed. One cell's values scatter about the glass's. Springs kept the hot anions from pairing. So fast a quench leaves more disorder than a real glass has, and the composition may really crystallise or unmix. VASP then calculated the cells in r²SCAN+rVV10 at one k-point, without spin. A cell counts as relaxed if no force is over 0.15 eV/Å. A learned potential proposes how the ions follow a strain or a field, and directions in which it slides are pinned. That can leave one cell's modulus a fifth too high. The moduli are Voigt's averages, an upper bound. Neighbours are counted within 1.32 times the cation's usual distance to its three nearest anions, and their means are over the cations. The mean bond length averages each kind of bond's median. The formation energy is from the elements' crystals and molecules, whose runs had their own cutoff and k-meshes, with no correction. The electrons' responses are plain r²SCAN's. The spectrum is of independent electrons on a finer mesh, with the empty bands raised by HSE06's shift. Tauc's line is fitted where α is 30,000 to 200,000 per cm, and no gap is given where it ends well below the cells' lowest transitions. The index is at 633 nm, from ε∞ in a finite field, with that spectrum's dispersion.", "check_against_measurements": {"summary": "Against measurements on dense films and bulk glasses of oxides and oxynitrides, this method's mean error, and its root-mean-square error in a change, were: density 1% low and 5% (45 cases); Young's modulus 18% low and 21% (29 cases); index 1% high and 3% (34 cases); dielectric constant κ 3% low and 37% (76 cases); Tauc gap 13% low and 23% (31 cases, and 1 with no value). Over amorphous materials of all sorts, they were 1% high and 2% for 50 bond lengths, and 1% high and 13% for 53 coordination numbers. No formation energy or thermal conductivity was compared.", "properties": {"density": {"bar": "met", "least_change_taken_as_resolved": "12%"}, "Young's modulus": {"bar": "missed, with an error in a change of 21% (23% among films), against a bar of 11% and 64% for predicting no change", "least_change_taken_as_resolved": "26%"}, "refractive index": {"bar": "missed, with an error in a change of 4.1% among films, against a bar of 3.5% and 19% for predicting no change", "least_change_taken_as_resolved": "7%"}, "dielectric constant κ": {"bar": "missed, with an error in a change of 37% (45% among films), against a bar of 15% and 90% for predicting no change", "least_change_taken_as_resolved": "57%"}, "Tauc gap": {"bar": "missed, with an error in a change of 23%, against a bar of 9% and 39% for predicting no change", "least_change_taken_as_resolved": "26%"}, "mean bond length": {"bar": "missed, with an error in a change of 2.7% among films, against a bar of 2% and 22% for predicting no change", "least_change_taken_as_resolved": "4%"}, "mean coordination number": {"bar": "missed, with an error in a change of 13% (15% among films), against a bar of 10% and 69% for predicting no change", "least_change_taken_as_resolved": "17%"}}}, "atoms_in_the_cell": {"Hf": 27, "N": 29, "O": 33, "Y": 7, "Zr": 6}, "density_g_per_cm3": 8.821, "youngs_modulus_gpa": 162.418, "mean_coordination": 6.0, "mean_bond_length_angstrom": 2.185, "formation_energy_ev_per_atom": -2.768, "static_dielectric_constant": 27.282, "refractive_index": 2.523, "tauc_gap_ev": 2.974, "bulk_modulus_gpa": 145.993, "shear_modulus_gpa": 61.775, "electronic_dielectric_constant": 5.927, "hse06_gap_between_levels_at_gamma_ev": 3.094, "failures": [], "structure_from_the_learned_potential": {"cubic_cell_side_angstrom": 10.927, "positions_angstrom": {"Hf": [[0.532, 6.881, 1.044], [10.804, 5.664, 9.146], [7.089, 0.391, 5.994], [1.645, 2.315, 9.0], [3.55, 1.197, 0.785], [2.526, 9.343, 1.559], [3.17, 4.811, 9.933], [1.069, 10.7, 7.268], [5.311, 9.625, 0.47], [5.422, 6.347, 1.849], [8.568, 5.02, 1.809], [5.797, 9.594, 3.512], [9.317, 2.773, 10.598], [3.644, 9.303, 5.865], [0.543, 10.274, 3.861], [5.506, 7.585, 8.964], [8.777, 5.525, 5.843], [7.064, 4.972, 8.765], [2.038, 8.191, 9.402], [2.951, 6.895, 3.75], [4.219, 10.529, 8.686], [10.617, 10.148, 10.164], [6.077, 7.11, 5.919], [0.447, 1.977, 1.98], [9.773, 2.74, 7.375], [0.399, 7.661, 6.56], [0.084, 5.05, 3.811]], "N": [[5.708, 7.538, 0.194], [4.351, 10.427, 2.205], [8.015, 7.59, 5.951], [3.393, 9.567, 10.48], [10.878, 8.955, 8.364], [7.528, 7.054, 9.046], [10.376, 1.138, 3.493], [9.865, 6.486, 7.485], [2.189, 10.819, 5.152], [1.91, 0.389, 2.186], [10.683, 3.612, 9.104], [5.208, 0.795, 10.563], [10.514, 3.897, 5.66], [7.54, 10.126, 4.338], [4.28, 2.404, 2.294], [1.527, 5.903, 10.502], [0.913, 8.762, 0.254], [10.101, 3.579, 1.536], [2.487, 2.895, 10.91], [3.097, 1.17, 8.111], [4.819, 7.981, 4.396], [2.669, 4.012, 7.861], [5.087, 8.692, 7.201], [8.892, 4.62, 3.842], [0.492, 0.657, 9.09], [5.529, 5.898, 7.566], [2.584, 9.392, 7.748], [7.944, 4.317, 10.631], [4.22, 5.265, 3.371]], "O": [[7.443, 6.932, 2.272], [6.727, 5.352, 5.153], [4.935, 10.812, 4.965], [9.925, 9.489, 2.667], [1.437, 6.663, 7.997], [3.624, 7.592, 1.914], [5.853, 0.711, 7.826], [7.532, 2.066, 3.214], [0.708, 1.887, 6.862], [9.83, 6.546, 10.756], [8.55, 1.857, 8.796], [1.611, 5.794, 2.505], [6.558, 4.524, 2.045], [10.259, 0.898, 0.619], [7.989, 10.264, 7.535], [8.636, 9.786, 10.165], [10.455, 6.734, 4.897], [1.948, 5.294, 5.17], [1.486, 3.262, 3.383], [10.838, 9.514, 5.689], [1.538, 8.514, 3.15], [8.817, 1.514, 6.015], [2.389, 7.69, 5.614], [4.332, 4.963, 0.649], [6.241, 2.272, 5.743], [3.566, 2.613, 5.213], [6.985, 9.59, 1.67], [6.105, 9.55, 9.481], [8.207, 4.189, 7.324], [10.019, 6.438, 2.408], [3.625, 6.759, 9.206], [5.459, 3.723, 9.279], [7.726, 1.482, 0.281]], "Y": [[8.831, 8.067, 3.806], [5.909, 3.615, 4.03], [3.282, 6.041, 7.009], [8.481, 0.261, 2.173], [6.09, 3.043, 0.413], [4.735, 2.599, 7.369], [7.943, 7.872, 0.226]], "Zr": [[7.258, 0.379, 9.387], [1.775, 3.373, 5.882], [3.455, 0.939, 3.889], [3.074, 4.099, 2.182], [9.14, 2.562, 4.283], [8.662, 8.311, 7.855]]}}, "structure_relaxed_by_dft": {"cubic_cell_side_angstrom": 10.923, "positions_angstrom": {"Hf": [[0.513, 6.868, 1.043], [10.838, 5.639, 9.124], [7.102, 0.367, 6.037], [1.688, 2.298, 8.984], [3.537, 1.229, 0.79], [2.513, 9.352, 1.542], [3.215, 4.815, 9.922], [1.026, 10.661, 7.281], [5.305, 9.621, 0.484], [5.419, 6.337, 1.838], [8.539, 4.996, 1.841], [5.778, 9.628, 3.532], [9.322, 2.782, 10.598], [3.622, 9.338, 5.869], [0.514, 10.275, 3.846], [5.497, 7.6, 8.97], [8.74, 5.497, 5.83], [7.062, 4.993, 8.792], [2.04, 8.193, 9.393], [2.929, 6.934, 3.738], [4.242, 10.549, 8.682], [10.625, 10.137, 10.194], [6.073, 7.14, 5.913], [0.442, 1.99, 1.963], [9.764, 2.763, 7.369], [0.38, 7.618, 6.508], [0.07, 5.01, 3.81]], "N": [[5.719, 7.524, 0.187], [4.343, 10.455, 2.208], [8.029, 7.572, 5.966], [3.413, 9.497, 10.453], [10.829, 8.982, 8.335], [7.523, 7.058, 9.064], [10.343, 1.124, 3.461], [9.864, 6.447, 7.475], [2.159, 10.84, 5.142], [1.904, 0.394, 2.182], [10.706, 3.584, 9.111], [5.201, 0.79, 10.562], [10.499, 3.873, 5.656], [7.536, 10.112, 4.364], [4.259, 2.423, 2.299], [1.55, 5.923, 10.494], [0.919, 8.742, 0.245], [10.122, 3.598, 1.509], [2.508, 2.918, 10.895], [3.185, 1.215, 8.061], [4.785, 8.017, 4.433], [2.665, 4.024, 7.826], [5.094, 8.733, 7.217], [8.864, 4.551, 3.853], [0.702, 0.555, 9.172], [5.541, 5.903, 7.546], [2.577, 9.413, 7.744], [7.927, 4.309, 10.636], [4.19, 5.299, 3.379]], "O": [[7.446, 6.901, 2.265], [6.713, 5.384, 5.122], [4.91, 10.833, 4.968], [9.917, 9.471, 2.615], [1.427, 6.688, 7.976], [3.676, 7.655, 1.937], [5.89, 0.744, 7.833], [7.505, 2.036, 3.128], [0.706, 1.883, 6.947], [9.853, 6.556, 10.705], [8.646, 1.782, 8.807], [1.599, 5.795, 2.517], [6.529, 4.515, 2.058], [10.255, 0.93, 0.585], [7.997, 10.234, 7.564], [8.632, 9.814, 10.264], [10.42, 6.693, 4.879], [1.899, 5.285, 5.184], [1.47, 3.244, 3.383], [10.807, 9.461, 5.636], [1.505, 8.507, 3.106], [8.846, 1.46, 6.042], [2.377, 7.705, 5.602], [4.32, 4.987, 0.671], [6.319, 2.273, 5.708], [3.603, 2.649, 5.21], [6.963, 9.552, 1.71], [6.124, 9.548, 9.507], [8.18, 4.175, 7.338], [9.989, 6.404, 2.404], [3.625, 6.743, 9.161], [5.408, 3.792, 9.315], [7.716, 1.501, 0.264]], "Y": [[8.838, 8.067, 3.804], [5.87, 3.617, 4.02], [3.265, 6.039, 6.979], [8.473, 0.246, 2.105], [6.076, 3.034, 0.428], [4.774, 2.64, 7.34], [7.964, 7.864, 0.245]], "Zr": [[7.275, 0.367, 9.407], [1.765, 3.353, 5.888], [3.444, 0.969, 3.881], [3.043, 4.133, 2.186], [9.061, 2.486, 4.29], [8.673, 8.281, 7.857]]}}, "run_times": ["melt and quench on the learned potential PET-MAD-S 1.6 (with VASP's single points, to correct its pressure), 6 runs (99 to 104 atoms): 5,415 to 11,522 s each on 4 vCPUs (AMD EPYC).", "r²SCAN+rVV10 relaxation in VASP, 6 runs (99 to 104 atoms): 284 to 836 s each on 16 vCPUs (AMD EPYC, Intel Xeon).", "r²SCAN response to a field in VASP, 4 runs (99 to 104 atoms): 2,170 to 4,994 s each on 16 vCPUs (AMD EPYC).", "r²SCAN+rVV10 force constants in VASP, 4 runs (99 to 104 atoms): 418 to 978 s each on 16 vCPUs (AMD EPYC, Intel Xeon).", "r²SCAN+rVV10 elastic constants in VASP, 6 runs (99 to 104 atoms): 851 to 1,428 s each on 16 vCPUs (AMD EPYC, Intel Xeon).", "HSE06 levels in VASP, 4 runs (99 to 104 atoms): 345 to 526 s each on 16 vCPUs (AMD EPYC).", "r²SCAN optical spectrum in VASP, 4 runs (99 to 104 atoms): 1,029 to 1,290 s each on 16 vCPUs (AMD EPYC)."]}